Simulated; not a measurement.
{"formula": "KGd(SeO4)2", "space_group": "P-3m1", "property": "effective masses", "method": {"name": "r²SCAN without spin–orbit coupling or phonons, as the bare bands' conductivity masses, averaged over each edge's carriers at 300 K", "program": "The DFT code and BoltzTraP2 26.3.1", "known_error": "We have no test on magnets or on bands as narrow as its holes', whose masses depend strongly on the functional, and whose real carriers often hop as small polarons."}, "notes": ["A carrier's mass is the harmonic mean over directions.", "The distance to the next band is the least at one k-point, among the states within 0.1 eV of the edge.", "A density-of-states mass is that of one band with both spins which would hold as many carriers.", "Spin–orbit coupling on its heavy atoms can change the masses markedly.", "The moments are held in their order, which a real crystal may have lost at 300 K. Another order, even of nearly the same energy, can halve or double a heavy mass.", "The remaining notes are on the crystal's structure and ground state.", "The gap in r²SCAN is typically 20 to 30% too narrow, by our tests.", "r²SCAN can choose the wrong magnetic order, or give one to a crystal that really has none."], "caution": "The crystal's structure or ground state is in some doubt; see the notes after the results.", "values": {"electron_mass_mₑ": 0.7, "electron_masses_by_direction_mₑ": {"in the ab plane": 0.6, "along c": 1.1}, "electron_density_of_states_mass_mₑ": 0.42, "effective_density_of_conduction_states_at_300_K_per_cm3": 6.8e+18, "conduction_bottom_at": "Γ", "distance_to_the_next_conduction_band_of_its_spin_eV": 1.04, "distance_to_the_conduction_bottom_of_the_other_spin_eV": 0.16, "hole_mass_mₑ": 8.5, "hole_masses_by_direction_mₑ": {"in the ab plane": 8.9, "along c": 7.8}, "hole_density_of_states_mass_mₑ": 6.3, "effective_density_of_valence_states_at_300_K_per_cm3": 3.9e+20, "valence_top_at": "K", "distance_to_the_next_valence_band_of_its_spin_eV": 0.0, "distance_to_the_valence_top_of_the_other_spin_eV": 0.07}, "structure": {"cell": {"a": 5.682, "c": 7.596}, "sites": [["K", "1a", 0, 0, 0], ["Gd", "1b", 0, 0, 0.5], ["Se", "2d", "1/3", "2/3", 0.2304], ["O", "2d", "1/3", "2/3", 0.0185], ["O", "6i", 0.1771, 0.8229, 0.3093]], "relaxed_in": "r²SCAN", "starting_structure": "a calculated one, made by putting other elements into a structure from the Materials Project or the Crystallography Open Database and relaxing it with the learned potential PET-OMat"}, "ground_state": {"method": "r²SCAN", "program": "dft", "energy_above_hull_meV_per_atom": 0, "magnetic_order": "ferromagnetic", "kind_of_order_is_decided_in_this_method": false}, "notes_on_the_results": {"notes": ["The remaining notes are on the crystal's structure and ground state.", "The crystal's relaxation began in space group P321 with 12 atoms in the primitive cell, and ended within 0.03 Å of the higher symmetry of space group P-3m1.", "The magnetic order is undecided, since the lowest states are too close to rank with confidence.", "The gap depends on the order: in r²SCAN and on the same k-points, another state, with opposed spins and no net moment, has a gap that is 0.11 eV wider."]}, "run_times": {"this_property": ["r²SCAN single point with band energies, 5 runs (12 atoms, 288 k-points, spin-polarised): from 7 s (bands at 38 k-points) to 94 s (bands at 320 k-points) on 16 vCPUs, summing to 4.0 min.", "BoltzTraP2, band interpolation and Boltzmann transport (12 atoms, 20 bands, 315 irreducible k-points): 10 s on 4 vCPUs (Intel Xeon).", "Together these used 64 vCPU-minutes."]}}